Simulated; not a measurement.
{"material": "amorphous Zr₀.₉Ti₀.₁O₂ on Ge₇Sn", "family": "amorphous insulators on silicon, germanium and other cubic channels", "design": {"channel": "Ge7Sn", "host": "Zr", "guest": "Ti", "share": 0.1, "nitrogen": 0}, "what": "one periodic stack of amorphous Zr₀.₉Ti₀.₁O₂ and Ge₇Sn(001), with two interfaces", "formula": "Sn12Ti4Zr38Ge76O100", "method": "A stack is periodic, with two abrupt interfaces on Ge₇Sn(001), and has no native oxide, interlayer, hydrogen or fixed charge. The insulator has just enough extra anions to take the electrons of the faces' cut bonds. The channel is an unstrained, ordered cell of eight atoms, and not a random alloy. The insulator was melted and quenched between the faces by the learned potential PET-MAD, with every mass set to 25 u, under restraints that keep the channel whole, its back bonds free of anions, the anions apart and the film unpolarised. Then r²SCAN relaxed it for up to about eight steps at one k-point, with the channel's inner planes held, and lined up the two sides by the potentials at their atoms. The insulator's edges are medians over 6 cells of the glass alone, which PET-MAD quenched and r²SCAN relaxed. They are from PBE0 with 1/ε∞ of exact exchange, in one snapshot of PET-MAD's zero-point and 300 K vibrations. The channel's edges are HSE06's at r²SCAN's lattice, with the valence edge raised as spin–orbit coupling raises r²SCAN's. The code is our DFT code, but for the channel's lattice and spin–orbit shift and the glass's ε∞, which are VASP's.", "check_against_measurements": {"summary": "This method failed its check, against internal photoemission from one group on 12 channels and photoemission from seven groups on silicon. Between channels, a change in the insulator's conduction edge over the channel's valence edge was 0.68 eV off (root mean square), where 0.5 was allowed and predicting no change gives 0.70. A change of insulator was 0.69 eV off for electrons, against 0.64, and 0.87 for holes, against 0.92. Without silica, both were about twice as far off as predicting no change. Against internal photoemission, the conduction edges of insulators other than silica lay 0.5 eV too low on silicon, on average, and 0.5 eV too high on germanium. Barriers for holes were 0.7 eV too high on average, and Al₂O₃'s and HfO₂'s on silicon 0.9 to 2.3 eV too high. Nine of the alloy channels weren't compared, SiGe among them. The channel's gap, which the barrier for electrons subtracts, is unchecked, as are the density, the permittivity and the bonds.", "properties": {}}, "caveats": ["The potential feels no long-range field, and it sets where the ions near the interface end up, and so the interface's dipole. Melting eight pairs again in r²SCAN moved their mean barriers by up to 0.7 eV, and the standard errors leave that out.", "A stack has a gap if r²SCAN gives it over 0.3 eV at its one k-point. The others are averaged in, and the mean is unsound if they are the majority.", "By our own rule, a cell is partly crystallised if its cations' strongest Bragg peak is over half a perfect crystal's. Glassy ones have 0.15 to 0.4 of it, and some lie between.", "The hybrid's gaps of these glasses can miss those of real films by about 2 eV either way. Silica's is 9.9 eV against a measured 8.9 (Afanas'ev and Stesmans, 2000)."], "caution": "Some of these results are doubtful; see the notes after them.", "this_stack": {"electron_barrier_ev": 2.263, "hole_barrier_ev": 3.244, "r2scan_gap_at_one_k_point_ev": 0.502}, "mean_of_all_stacks": {"electron_barrier_ev": 2.5, "hole_barrier_ev": 3.007, "percent_with_a_gap": 90.0}, "partly_crystallised": false, "strongest_bragg_peak_of_the_cations": 0.204, "mean_atom_of_the_channel_faces": {"bonds_to_insulator_anions": 2.0, "bonds_to_insulator_cations": 0.0, "bonds_along_the_face": 0.0, "share_with_under_four_bonds": 0.0}, "largest_force_left_ev_angstrom": 0.123, "quench_ps": 14.1, "structure_from_learned_potential": {"lattice_angstrom": [[11.592, 0.0, 0.0], [0.0, 11.592, 0.0], [0.0, 0.0, 30.933]], "sites_fractional": [["Ge", 0.9807, 0.9686, 0.4872], ["Ge", 0.2617, 0.2529, 0.4827], ["Ge", 0.0272, 0.5292, 0.4739], ["Ge", 0.2261, 0.732, 0.4686], ["Ge", 0.5377, 0.0074, 0.4733], ["Ge", 0.7249, 0.2251, 0.4725], ["Ge", 0.5637, 0.4978, 0.4745], ["Ge", 0.7625, 0.7832, 0.4678], ["Ge", 0.1314, 0.3735, 0.4308], ["Sn", 0.3742, 0.117, 0.4288], ["Ge", 0.1113, 0.8706, 0.4259], ["Sn", 0.3953, 0.6172, 0.4312], ["Ge", 0.6192, 0.3533, 0.4199], ["Sn", 0.8891, 0.1196, 0.4301], ["Ge", 0.6351, 0.8859, 0.4184], ["Sn", 0.8636, 0.6172, 0.425], ["Ge", 0.0078, 0.2577, 0.3792], ["Ge", 0.2409, 0.9921, 0.3785], ["Ge", 0.996, 0.7496, 0.3753], ["Ge", 0.2543, 0.4952, 0.3796], ["Ge", 0.4921, 0.2421, 0.3741], ["Ge", 0.7576, 0.0065, 0.3743], ["Ge", 0.5052, 0.755, 0.3772], ["Ge", 0.7406, 0.4865, 0.3747], ["Ge", 0.125, 0.125, 0.3294], ["Ge", 0.375, 0.375, 0.3294], ["Ge", 0.125, 0.625, 0.3294], ["Ge", 0.375, 0.875, 0.3294], ["Ge", 0.625, 0.125, 0.3294], ["Ge", 0.875, 0.375, 0.3294], ["Ge", 0.625, 0.625, 0.3294], ["Ge", 0.875, 0.875, 0.3294], ["Ge", 0.0041, 0.9959, 0.2842], ["Ge", 0.2459, 0.2541, 0.2842], ["Ge", 0.0041, 0.4959, 0.2842], ["Ge", 0.2459, 0.7541, 0.2842], ["Ge", 0.5041, 0.9959, 0.2842], ["Ge", 0.7459, 0.2541, 0.2842], ["Ge", 0.5041, 0.4959, 0.2842], ["Ge", 0.7459, 0.7541, 0.2842], ["Ge", 0.125, 0.375, 0.2358], ["Sn", 0.375, 0.125, 0.2358], ["Ge", 0.125, 0.875, 0.2358], ["Sn", 0.375, 0.625, 0.2358], ["Ge", 0.625, 0.375, 0.2358], ["Sn", 0.875, 0.125, 0.2358], ["Ge", 0.625, 0.875, 0.2358], ["Sn", 0.875, 0.625, 0.2358], ["Ge", 0.0041, 0.2541, 0.1874], ["Ge", 0.2459, 0.9959, 0.1874], ["Ge", 0.0041, 0.7541, 0.1874], ["Ge", 0.2459, 0.4959, 0.1874], ["Ge", 0.5041, 0.2541, 0.1874], ["Ge", 0.7459, 0.9959, 0.1874], ["Ge", 0.5041, 0.7541, 0.1874], ["Ge", 0.7459, 0.4959, 0.1874], ["Ge", 0.125, 0.125, 0.1421], ["Ge", 0.375, 0.375, 0.1421], ["Ge", 0.125, 0.625, 0.1421], ["Ge", 0.375, 0.875, 0.1421], ["Ge", 0.625, 0.125, 0.1421], ["Ge", 0.875, 0.375, 0.1421], ["Ge", 0.625, 0.625, 0.1421], ["Ge", 0.875, 0.875, 0.1421], ["Ge", 0.9977, 0.0033, 0.0968], ["Ge", 0.2501, 0.2559, 0.0965], ["Ge", 0.9979, 0.5028, 0.0938], ["Ge", 0.2504, 0.7535, 0.0969], ["Ge", 0.4974, 0.0031, 0.0949], ["Ge", 0.7514, 0.2557, 0.0933], ["Ge", 0.5006, 0.499, 0.0935], ["Ge", 0.7465, 0.7568, 0.0951], ["Ge", 0.1234, 0.3741, 0.0499], ["Sn", 0.3937, 0.1525, 0.0434], ["Ge", 0.1327, 0.888, 0.0554], ["Sn", 0.3748, 0.635, 0.0428], ["Ge", 0.6335, 0.3843, 0.0455], ["Sn", 0.8778, 0.1243, 0.0403], ["Ge", 0.6219, 0.8822, 0.0487], ["Sn", 0.8874, 0.6507, 0.0423], ["Ge", 0.0408, 0.2371, 0.9952], ["Ge", 0.233, 0.0274, 0.0088], ["Ge", 0.0338, 0.7872, 0.9962], ["Ge", 0.253, 0.4812, 0.0011], ["Ge", 0.5632, 0.2327, 0.9926], ["Ge", 0.7345, 0.995, 0.995], ["Ge", 0.5232, 0.7539, 0.9949], ["Ge", 0.729, 0.5407, 0.9989], ["O", 0.8843, 0.0296, 0.6432], ["Zr", 0.7415, 0.9061, 0.7633], ["Zr", 0.2375, 0.1989, 0.6905], ["Zr", 0.3576, 0.9256, 0.9097], ["O", 0.2088, 0.9492, 0.5934], ["O", 0.6572, 0.119, 0.9759], ["O", 0.0177, 0.4067, 0.7643], ["O", 0.1588, 0.1528, 0.626], ["Zr", 0.7929, 0.6343, 0.7951], ["Zr", 0.4184, 0.3791, 0.5616], ["O", 0.0632, 0.4696, 0.5996], ["O", 0.7021, 0.9324, 0.585], ["O", 0.5277, 0.6364, 0.6707], ["O", 0.7149, 0.539, 0.4773], ["O", 0.1027, 0.6855, 0.9637], ["Zr", 0.4547, 0.0042, 0.6896], ["O", 0.9632, 0.9107, 0.8699], ["O", 0.3471, 0.0814, 0.7368], ["O", 0.6875, 0.5524, 0.8439], ["O", 0.3682, 0.1298, 0.6552], ["O", 0.1653, 0.8872, 0.801], ["O", 0.7654, 0.904, 0.9509], ["O", 0.7706, 0.3094, 0.5157], ["O", 0.9725, 0.6711, 0.771], ["O", 0.9718, 0.2278, 0.6043], ["O", 0.8224, 0.8039, 0.8155], ["Zr", 0.0113, 0.8284, 0.8116], ["O", 0.4095, 0.1326, 0.8188], ["O", 0.7761, 0.6851, 0.9001], ["Ti", 0.116, 0.3261, 0.6154], ["O", 0.4818, 0.4124, 0.863], ["O", 0.3656, 0.3793, 0.9923], ["Zr", 0.5638, 0.0353, 0.8472], ["O", 0.1318, 0.3363, 0.6713], ["Zr", 0.2996, 0.9863, 0.7923], ["O", 0.5873, 0.0401, 0.6452], ["Zr", 0.1668, 0.6531, 0.904], ["O", 0.2325, 0.5231, 0.8602], ["O", 0.8026, 0.3167, 0.6767], ["O", 0.2655, 0.7814, 0.8961], ["O", 0.4948, 0.8019, 0.9405], ["O", 0.2692, 0.3173, 0.5931], ["O", 0.8198, 0.4225, 0.5986], ["O", 0.4269, 0.0022, 0.5905], ["O", 0.2395, 0.1583, 0.5275], ["O", 0.9368, 0.1294, 0.9111], ["Zr", 0.1914, 0.8225, 0.6484], ["Zr", 0.0583, 0.0135, 0.9143], ["O", 0.3423, 0.887, 0.6717], ["O", 0.2152, 0.5731, 0.7774], ["O", 0.7528, 0.3542, 0.773], ["Zr", 0.2869, 0.6935, 0.7371], ["O", 0.4774, 0.0478, 0.9012], ["O", 0.0502, 0.3185, 0.9465], ["O", 0.5712, 0.1664, 0.7356], ["O", 0.3702, 0.8425, 0.7594], ["Ti", 0.1301, 0.3898, 0.9046], ["O", 0.9414, 0.4953, 0.5194], ["Zr", 0.5879, 0.0731, 0.5744], ["O", 0.292, 0.8187, 0.5083], ["O", 0.0132, 0.9019, 0.9592], ["O", 0.6399, 0.2043, 0.8277], ["O", 0.9078, 0.2077, 0.7373], ["Zr", 0.7852, 0.8637, 0.8883], ["Zr", 0.3616, 0.8555, 0.5639], ["O", 0.1269, 0.6342, 0.4946], ["Zr", 0.4148, 0.4053, 0.9278], ["Zr", 0.4361, 0.2519, 0.7637], ["Zr", 0.8657, 0.4095, 0.7254], ["Zr", 0.3784, 0.5078, 0.8154], ["Ti", 0.821, 0.2744, 0.6192], ["O", 0.8651, 0.8703, 0.496], ["O", 0.2269, 0.4995, 0.9425], ["O", 0.4134, 0.5113, 0.6037], ["Ti", 0.4091, 0.6448, 0.6298], ["O", 0.4999, 0.7465, 0.5878], ["O", 0.3344, 0.3123, 0.7196], ["O", 0.2835, 0.7339, 0.601], ["O", 0.6699, 0.7497, 0.5109], ["O", 0.4654, 0.6537, 0.8501], ["O", 0.5394, 0.2951, 0.942], ["Zr", 0.7768, 0.4729, 0.5348], ["O", 0.7741, 0.0328, 0.7148], ["O", 0.9552, 0.9281, 0.7569], ["O", 0.5116, 0.9457, 0.5242], ["O", 0.7822, 0.4808, 0.9508], ["O", 0.7757, 0.3482, 0.8752], ["O", 0.4046, 0.9118, 0.8394], ["Zr", 0.6579, 0.7014, 0.7004], ["Zr", 0.8383, 0.5137, 0.8911], ["Zr", 0.6328, 0.383, 0.8303], ["O", 0.6403, 0.6585, 0.9771], ["O", 0.6327, 0.1175, 0.5], ["O", 0.5665, 0.4563, 0.5314], ["Zr", 0.0785, 0.5247, 0.817], ["O", 0.5157, 0.4044, 0.7814], ["O", 0.43, 0.6309, 0.7699], ["Zr", 0.0471, 0.237, 0.782], ["O", 0.0197, 0.5105, 0.8958], ["O", 0.4789, 0.5605, 0.9312], ["O", 0.2983, 0.6518, 0.6758], ["O", 0.1279, 0.113, 0.9767], ["Zr", 0.5798, 0.6725, 0.9007], ["O", 0.0711, 0.6886, 0.8476], ["O", 0.2206, 0.0442, 0.8878], ["O", 0.1058, 0.1352, 0.7269], ["O", 0.0049, 0.0064, 0.5421], ["O", 0.8997, 0.5235, 0.8263], ["O", 0.0753, 0.9562, 0.6638], ["O", 0.7716, 0.0486, 0.798], ["O", 0.928, 0.5456, 0.6797], ["Zr", 0.7334, 0.1787, 0.7589], ["O", 0.7215, 0.0306, 0.8795], ["Zr", 0.7264, 0.9425, 0.6546], ["O", 0.2902, 0.9401, 0.9683], ["Zr", 0.4965, 0.78, 0.8039], ["O", 0.4688, 0.2146, 0.5709], ["Zr", 0.3059, 0.1294, 0.5888], ["O", 0.3133, 0.3391, 0.8074], ["O", 0.1779, 0.1296, 0.8058], ["O", 0.8, 0.6325, 0.5748], ["Zr", 0.0315, 0.0442, 0.6043], ["O", 0.1076, 0.3337, 0.8466], ["O", 0.5791, 0.9399, 0.7896], ["O", 0.3422, 0.3725, 0.5042], ["O", 0.6076, 0.8779, 0.7048], ["O", 0.9302, 0.1905, 0.8224], ["Zr", 0.2717, 0.2137, 0.8501], ["Zr", 0.9622, 0.0401, 0.7088], ["O", 0.2733, 0.3023, 0.9061], ["Zr", 0.817, 0.1755, 0.8673], ["O", 0.6486, 0.7332, 0.7696], ["Zr", 0.9396, 0.5737, 0.6139], ["O", 0.1339, 0.7689, 0.7134], ["O", 0.8236, 0.7981, 0.7106], ["O", 0.7661, 0.5672, 0.735], ["O", 0.7111, 0.1877, 0.5955], ["Zr", 0.9713, 0.7077, 0.705], ["O", 0.6166, 0.8284, 0.8646], ["Zr", 0.6724, 0.7619, 0.5745], ["O", 0.021, 0.7198, 0.6382], ["O", 0.7157, 0.7653, 0.6414]]}, "structure_after_r2scan": {"lattice_angstrom": [[11.592, 0.0, 0.0], [0.0, 11.592, 0.0], [0.0, 0.0, 30.933]], "sites_fractional": [["Ge", 0.9802, 0.9644, 0.4846], ["Ge", 0.2548, 0.247, 0.4808], ["Ge", 0.0232, 0.5259, 0.4714], ["Ge", 0.2234, 0.726, 0.4666], ["Ge", 0.5321, 0.0035, 0.4716], ["Ge", 0.719, 0.2202, 0.4712], ["Ge", 0.5538, 0.4904, 0.4734], ["Ge", 0.7616, 0.7778, 0.4659], ["Ge", 0.1269, 0.3693, 0.4306], ["Sn", 0.3724, 0.1164, 0.4281], ["Ge", 0.1133, 0.8671, 0.4251], ["Sn", 0.3939, 0.6165, 0.4303], ["Ge", 0.6171, 0.35, 0.4195], ["Sn", 0.8866, 0.1185, 0.4306], ["Ge", 0.6342, 0.8833, 0.4183], ["Sn", 0.868, 0.6198, 0.4224], ["Ge", 0.0054, 0.2553, 0.3781], ["Ge", 0.2403, 0.991, 0.3774], ["Ge", 0.9972, 0.7509, 0.3739], ["Ge", 0.2531, 0.4921, 0.3795], ["Ge", 0.4915, 0.2413, 0.3729], ["Ge", 0.7561, 0.0049, 0.374], ["Ge", 0.5047, 0.7546, 0.376], ["Ge", 0.7403, 0.4862, 0.3748], ["Ge", 0.125, 0.125, 0.3294], ["Ge", 0.375, 0.375, 0.3294], ["Ge", 0.125, 0.625, 0.3294], ["Ge", 0.375, 0.875, 0.3294], ["Ge", 0.625, 0.125, 0.3294], ["Ge", 0.875, 0.375, 0.3294], ["Ge", 0.625, 0.625, 0.3294], ["Ge", 0.875, 0.875, 0.3294], ["Ge", 0.0041, 0.9959, 0.2842], ["Ge", 0.2459, 0.2541, 0.2842], ["Ge", 0.0041, 0.4959, 0.2842], ["Ge", 0.2459, 0.7541, 0.2842], ["Ge", 0.5041, 0.9959, 0.2842], ["Ge", 0.7459, 0.2541, 0.2842], ["Ge", 0.5041, 0.4959, 0.2842], ["Ge", 0.7459, 0.7541, 0.2842], ["Ge", 0.125, 0.375, 0.2358], ["Sn", 0.375, 0.125, 0.2358], ["Ge", 0.125, 0.875, 0.2358], ["Sn", 0.375, 0.625, 0.2358], ["Ge", 0.625, 0.375, 0.2358], ["Sn", 0.875, 0.125, 0.2358], ["Ge", 0.625, 0.875, 0.2358], ["Sn", 0.875, 0.625, 0.2358], ["Ge", 0.0041, 0.2541, 0.1874], ["Ge", 0.2459, 0.9959, 0.1874], ["Ge", 0.0041, 0.7541, 0.1874], ["Ge", 0.2459, 0.4959, 0.1874], ["Ge", 0.5041, 0.2541, 0.1874], ["Ge", 0.7459, 0.9959, 0.1874], ["Ge", 0.5041, 0.7541, 0.1874], ["Ge", 0.7459, 0.4959, 0.1874], ["Ge", 0.125, 0.125, 0.1421], ["Ge", 0.375, 0.375, 0.1421], ["Ge", 0.125, 0.625, 0.1421], ["Ge", 0.375, 0.875, 0.1421], ["Ge", 0.625, 0.125, 0.1421], ["Ge", 0.875, 0.375, 0.1421], ["Ge", 0.625, 0.625, 0.1421], ["Ge", 0.875, 0.875, 0.1421], ["Ge", 0.9973, 0.0014, 0.0973], ["Ge", 0.2506, 0.2553, 0.0964], ["Ge", 0.9965, 0.5017, 0.0944], ["Ge", 0.2499, 0.7528, 0.0975], ["Ge", 0.4964, 0.0018, 0.0953], ["Ge", 0.7504, 0.2552, 0.0935], ["Ge", 0.4987, 0.4972, 0.0935], ["Ge", 0.7453, 0.7564, 0.0958], ["Ge", 0.1191, 0.3697, 0.0506], ["Sn", 0.3872, 0.145, 0.0425], ["Ge", 0.1284, 0.882, 0.0558], ["Sn", 0.3675, 0.6297, 0.0419], ["Ge", 0.629, 0.3798, 0.0454], ["Sn", 0.873, 0.1184, 0.0404], ["Ge", 0.6181, 0.8778, 0.049], ["Sn", 0.8808, 0.6458, 0.0425], ["Ge", 0.037, 0.2289, 0.9972], ["Ge", 0.2265, 0.0192, 0.0089], ["Ge", 0.0262, 0.7808, 0.9979], ["Ge", 0.2462, 0.4737, 0.0016], ["Ge", 0.5568, 0.2276, 0.9936], ["Ge", 0.7273, 0.9905, 0.9953], ["Ge", 0.5188, 0.7471, 0.9964], ["Ge", 0.7232, 0.5344, 0.9998], ["O", 0.8743, 0.0155, 0.6427], ["Zr", 0.7205, 0.8918, 0.7613], ["Zr", 0.2207, 0.1871, 0.6902], ["Zr", 0.3433, 0.9166, 0.9089], ["O", 0.1999, 0.947, 0.5921], ["O", 0.6509, 0.1147, 0.976], ["O", 0.9997, 0.392, 0.7655], ["O", 0.1482, 0.1455, 0.6251], ["Zr", 0.7761, 0.6235, 0.794], ["Zr", 0.4074, 0.3725, 0.5599], ["O", 0.0515, 0.461, 0.5991], ["O", 0.689, 0.9244, 0.5846], ["O", 0.5152, 0.6275, 0.668], ["O", 0.7015, 0.5377, 0.4776], ["O", 0.0872, 0.6809, 0.9624], ["Zr", 0.4466, 0.0023, 0.6883], ["O", 0.9462, 0.8977, 0.8716], ["O", 0.3306, 0.0696, 0.7363], ["O", 0.673, 0.542, 0.8416], ["O", 0.3567, 0.1258, 0.6549], ["O", 0.1441, 0.8818, 0.8033], ["O", 0.7548, 0.8976, 0.951], ["O", 0.7642, 0.3055, 0.5144], ["O", 0.9566, 0.6624, 0.7708], ["O", 0.9619, 0.2176, 0.6025], ["O", 0.804, 0.7923, 0.8149], ["Zr", 0.9929, 0.8168, 0.8119], ["O", 0.3914, 0.1191, 0.818], ["O", 0.7538, 0.6771, 0.8996], ["Ti", 0.1052, 0.3181, 0.6145], ["O", 0.4674, 0.402, 0.8626], ["O", 0.3567, 0.3715, 0.9919], ["Zr", 0.5518, 0.02, 0.8446], ["O", 0.1181, 0.3266, 0.6706], ["Zr", 0.2822, 0.9732, 0.7917], ["O", 0.5786, 0.036, 0.6444], ["Zr", 0.1532, 0.6426, 0.9042], ["O", 0.2157, 0.5091, 0.8608], ["O", 0.7963, 0.3075, 0.6742], ["O", 0.2571, 0.7675, 0.8972], ["O", 0.4859, 0.7935, 0.9418], ["O", 0.2571, 0.3097, 0.592], ["O", 0.8111, 0.4156, 0.5964], ["O", 0.4182, 0.9967, 0.5903], ["O", 0.2346, 0.1515, 0.5256], ["O", 0.9253, 0.121, 0.9116], ["Zr", 0.1837, 0.8157, 0.6499], ["Zr", 0.0433, 0.0022, 0.9157], ["O", 0.3332, 0.8842, 0.6712], ["O", 0.1979, 0.5554, 0.7776], ["O", 0.7337, 0.3448, 0.7714], ["Zr", 0.2697, 0.674, 0.7368], ["O", 0.465, 0.0354, 0.8987], ["O", 0.0394, 0.3081, 0.9479], ["O", 0.5565, 0.1558, 0.7361], ["O", 0.3434, 0.8235, 0.7604], ["Ti", 0.1169, 0.3797, 0.9054], ["O", 0.9357, 0.4934, 0.5169], ["Zr", 0.5775, 0.0675, 0.5726], ["O", 0.2814, 0.8151, 0.5074], ["O", 0.9988, 0.8979, 0.9625], ["O", 0.6257, 0.1951, 0.828], ["O", 0.8898, 0.1959, 0.7379], ["Zr", 0.769, 0.8568, 0.8883], ["Zr", 0.3511, 0.8523, 0.5626], ["O", 0.1245, 0.6285, 0.4923], ["Zr", 0.405, 0.3945, 0.9279], ["Zr", 0.4183, 0.239, 0.7638], ["Zr", 0.8507, 0.3971, 0.7244], ["Zr", 0.3623, 0.4939, 0.8157], ["Ti", 0.8123, 0.268, 0.6165], ["O", 0.8644, 0.8673, 0.4927], ["O", 0.2134, 0.4912, 0.9433], ["O", 0.397, 0.5061, 0.6016], ["Ti", 0.3963, 0.6394, 0.6275], ["O", 0.4877, 0.7394, 0.5856], ["O", 0.3172, 0.2998, 0.7197], ["O", 0.2723, 0.7325, 0.6004], ["O", 0.6687, 0.7521, 0.51], ["O", 0.4508, 0.6432, 0.8497], ["O", 0.5322, 0.289, 0.9427], ["Zr", 0.7715, 0.4701, 0.5318], ["O", 0.7593, 0.0226, 0.7147], ["O", 0.9384, 0.9208, 0.7575], ["O", 0.5011, 0.9437, 0.5226], ["O", 0.778, 0.4752, 0.9519], ["O", 0.7565, 0.3437, 0.8766], ["O", 0.3861, 0.8984, 0.8385], ["Zr", 0.6457, 0.689, 0.6981], ["Zr", 0.8221, 0.5072, 0.891], ["Zr", 0.6179, 0.3735, 0.8289], ["O", 0.6309, 0.6487, 0.9782], ["O", 0.6251, 0.1137, 0.4986], ["O", 0.5519, 0.4498, 0.53], ["Zr", 0.0622, 0.5115, 0.8178], ["O", 0.497, 0.3924, 0.7812], ["O", 0.4128, 0.6149, 0.7696], ["Zr", 0.0248, 0.2232, 0.7842], ["O", 0.0049, 0.4984, 0.8956], ["O", 0.4676, 0.5506, 0.9312], ["O", 0.2853, 0.6479, 0.6741], ["O", 0.1213, 0.1053, 0.9775], ["Zr", 0.5614, 0.6681, 0.9009], ["O", 0.058, 0.6776, 0.8479], ["O", 0.2052, 0.0324, 0.8886], ["O", 0.0879, 0.1273, 0.7275], ["O", 1.0, 0.0028, 0.5401], ["O", 0.8848, 0.5159, 0.8266], ["O", 0.0681, 0.9497, 0.6638], ["O", 0.7406, 0.0284, 0.7987], ["O", 0.916, 0.5344, 0.6791], ["Zr", 0.7189, 0.1652, 0.7612], ["O", 0.7067, 0.0235, 0.8803], ["Zr", 0.7151, 0.9334, 0.6534], ["O", 0.28, 0.9304, 0.9681], ["Zr", 0.4764, 0.7665, 0.8022], ["O", 0.4589, 0.2086, 0.5699], ["Zr", 0.2959, 0.123, 0.5876], ["O", 0.297, 0.3255, 0.8078], ["O", 0.1573, 0.1181, 0.8069], ["O", 0.7892, 0.6248, 0.5737], ["Zr", 0.0233, 0.0348, 0.6029], ["O", 0.0893, 0.3181, 0.8478], ["O", 0.5529, 0.9259, 0.7857], ["O", 0.3334, 0.3673, 0.5025], ["O", 0.5953, 0.867, 0.7023], ["O", 0.895, 0.1827, 0.8219], ["Zr", 0.2546, 0.2009, 0.8504], ["Zr", 0.9475, 0.0293, 0.7086], ["O", 0.261, 0.2932, 0.9057], ["Zr", 0.7978, 0.1714, 0.8722], ["O", 0.6306, 0.7209, 0.7676], ["Zr", 0.9276, 0.5659, 0.6132], ["O", 0.1207, 0.7573, 0.7136], ["O", 0.8104, 0.787, 0.7103], ["O", 0.752, 0.5561, 0.7335], ["O", 0.7032, 0.1802, 0.5933], ["Zr", 0.958, 0.6966, 0.7043], ["O", 0.5997, 0.8251, 0.8632], ["Zr", 0.6613, 0.7541, 0.573], ["O", 0.0077, 0.7106, 0.6384], ["O", 0.7063, 0.7551, 0.6399]]}, "definitions": "The barrier for holes is the channel's valence edge less the insulator's, and that for electrons is the insulator's conduction edge less the channel's. By our own rule, the glass's valence edge passes over one filled level for every 20 anions, which in oxides usually puts it 0.2 to 0.7 eV under the highest, and with nitrogen can put it further. Its conduction edge passes over up to as many empty levels that are spread over fewer than ten atoms.", "notes_on_the_results": {"caveats": ["The channel has next to no gap in this calculation, and any that the real one has would lower the barrier for electrons."]}, "run_times": ["r²SCAN and HSE06 on the channel's crystal in our DFT code (8 atoms): 55 s on 16 vCPUs (Intel Xeon).", "melt, quench and vibrations of the glass with PET-MAD, 6 runs (99 atoms): 1,673 to 2,534 s each on 4 vCPUs (AMD EPYC, Intel Xeon).", "r²SCAN relaxation of the glass in our DFT code, 6 runs (99 atoms): 88 to 442 s each on 16 vCPUs (AMD EPYC, Intel Xeon).", "levels of the glass in our DFT code, once with HSE06 and twice with dielectric-dependent PBE0, 6 runs (99 atoms): 208 to 513 s each on 16 vCPUs (AMD EPYC, Intel Xeon).", "melt and quench of the insulator on the channel with PET-MAD, 10 runs (230 atoms): 555 to 1,229 s each on 16 vCPUs (AMD EPYC, Intel Xeon).", "r²SCAN relaxation of the stack in our DFT code, 10 runs (230 atoms): 255 to 760 s each on 16 vCPUs (AMD EPYC, Intel Xeon)."]}